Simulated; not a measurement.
{"formula": "TbCr6Ge6", "space_group": "Amm2", "property": "orbital make-up of the electronic states", "method": {"name": "r²SCAN, with Löwdin's projections of the states", "program": "our DFT code", "known_error": "In our tests on 61 crystals, our DFT code and VASP agreed within 0.05 eV on a centre and 1 point on a share nine times in ten, but another choice of orbitals often changes a share by 10 to 60% of itself, and typically moves a centre by 0.1 eV, or by 0.3 for an early metal's d and 0.7 for a metal's p."}, "notes": ["Our DFT code projects the states on free atoms' orbitals, made orthogonal by Löwdin's method, and our own script averages over energy, so counts and shares are approximate.", "A shell's centre is the mean energy of the middle 80% of its filled states, over all its element's atoms, and its marks are the means around their 10% and 90% points. Its count includes its share of the bonds, so a formally empty shell has one too.", "Energies are from the Fermi level, and states are counted down to −17 eV. A shell may have gaps between its marks, so its centre is a mean and needn't be a level. Weight in a distant band can pull a mark far out, and the centre too.", "Densities of states are of both spins, and are converged to about 5%, except beside narrow peaks and in dips. Those at the Fermi level are averaged over about 0.1 eV, so beside a steep edge they take in its tail.", "The rest of the states lies in shells that aren't named, such as most elements' outer s, or in no orbital, as between the atoms. Most metals' empty p shells aren't projected on, so their neighbours' counts and shares take in part of that weight.", "The d shell of Tb is wide enough to take in part of the neighbours' states, so its weight in the filled states and at the Fermi level can be too high.", "The remaining notes are on the crystal's structure and ground state.", "Tb is calculated as trivalent, with its 4f electrons held in the core, so their moment and levels are left out. Its PAW file is pslibrary's, regenerated with an added f projector that was set by agreement with VASP.", "r²SCAN can give a metal moments that are too large, or that the real one lacks, and can choose the wrong order.", "r²SCAN's large moments on Cr made several metals' volumes over 5% too large in our tests."], "caution": "The crystal's structure or ground state is in some doubt; see the notes after the results.", "structure": {"cell": {"a": 8.282, "b": 9.384, "c": 5.304}, "sites": [["Tb", "2a", 0, 0, 0], ["Cr", "4c", 0.2528, 0, 0.4799], ["Cr", "8f", 0.251, 0.2437, 0.2623], ["Ge", "4c", 0.3475, 0, 0.9803], ["Ge", "4d", 0, 0.1622, 0.5073], ["Ge", "4e", 0.5, 0.1646, 0.5145]], "relaxed_in": "r²SCAN", "starting_structure": "a calculated one from the Materials Project"}, "values": {"filled_shells": {"Tb 5d": {"electrons_per_atom": 2.4, "centre_eV": -3.25, "lower_mark_eV": -8.7, "upper_mark_eV": -0.7}, "Cr 3d": {"electrons_per_atom": 5.1, "centre_eV": -2.41, "lower_mark_eV": -4.8, "upper_mark_eV": -0.8}, "Ge 4s": {"electrons_per_atom": 1.4, "centre_eV": -9.09, "lower_mark_eV": -11.2, "upper_mark_eV": -4.7}, "Ge 4p": {"electrons_per_atom": 2.9, "centre_eV": -3.52, "lower_mark_eV": -7.0, "upper_mark_eV": -1.3}}, "states_at_the_fermi_level_per_eV_per_atom": 0.33, "mean_states_per_eV_per_atom_in_ranges_from_the_fermi_level": {"−1.5 to 0 eV": 0.5, "−0.3 to 0 eV": 0.26, "0 to 0.3 eV": 0.53, "0 to 1.5 eV": 0.69}, "shares_at_the_fermi_level_percent": {"Cr 3d": 64, "Ge 4p": 17, "Tb 5d": 10, "Ge 4s": 4, "the rest": 6}, "states_at_the_fermi_level_per_eV_per_atom_of_its_element": {"Tb 5d": 0.41, "Cr 3d": 0.45, "Ge 4s": 0.027, "Ge 4p": 0.12}}, "ground_state": {"method": "r²SCAN", "program": "our DFT code", "energy_above_hull_meV_per_atom": 0, "magnetic_order_without_4f_moments": "antiferromagnetic"}, "notes_on_the_results": {"notes": ["Within 1.5 eV of the Fermi level the density of states, per eV and atom and averaged over about 0.1 eV, is highest (0.97) at the upper end of that range. Within 1.5 eV of the Fermi level it is lowest (0.25) at −0.25 eV.", "The remaining notes are on the crystal's structure and ground state.", "The crystal's relaxation began in space group P6/mmm with 13 atoms in the primitive cell, and didn't keep that symmetry.", "A non-collinear magnetic order, of which none was calculated, is likely to be lower."]}, "run_times": {"this_property": ["Our DFT code, r²SCAN single point with density of states (26 atoms, 140 k-points, 728-point k-mesh for the density of states, spin-polarised): 4.5 min on 16 vCPUs (AMD EPYC)."]}}